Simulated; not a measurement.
{"formula": "Sc2Se3", "space_group": "Fddd", "property": "point defect", "of": {"defect": "interstitial Sc"}, "method": {"name": "r²SCAN supercell at one k-point, searched from several starting structures in PBEsol, corrected for its size, and set against HSE06's band edges", "program": "VASP 6.6.1, with our DFT code for the band edges and the permittivity, and pydefect 0.10.1 for the correction", "known_error": "This sort of defect wasn't checked systematically, but donors' levels deeper than 0.1 eV were 0.4 eV from measured ones on average, and anion vacancies' 0.6 eV; formation energies were 0.5 eV off for Schottky and Frenkel pairs, nearly all in halides, and a like calculation of neutral oxygen vacancies was 0.8 eV off."}, "notes": ["Charges from +3 to +1 were calculated, in a supercell of 60 atoms whose images lie 10.9 Å apart. There, at one mean-value k-point, away from Γ, VASP relaxed eleven defect structures with PBEsol, and then, with r²SCAN, the best at each charge that the defect held. A relaxation stops, often at its first step in the second functional, once it is predicted to gain under 4 meV more in the first or 8 meV in the second, and that gain is counted. One that runs out of steps may have up to 50 meV left. The size correction (after Kumagai and Oba) uses a static permittivity of 21 to 22 by axis.", "Only its likeliest places were calculated, so a lower one may have been missed. Only the nearest neighbours are listed, so longer bonds may be left out."], "caution": "Some of these results are doubtful; see the notes after them.", "values": {"host_band_gap_eV": 1.46, "stable_charges": [3, 2, 1, 0], "further_charges_may_be_stable": true, "transition_levels": [{"charges": "+3/+2", "above_valence_band_eV": 1.32, "below_conduction_band_eV": 0.14, "kind": "shallow donor"}, {"charges": "+2/+1", "above_valence_band_eV": 1.4, "below_conduction_band_eV": 0.06, "kind": "shallow donor"}, {"charges": "+1/0", "above_valence_band_eV": 1.44, "below_conduction_band_eV": 0.02, "kind": "shallow donor"}], "formation_energy_with_fermi_level_at_valence_band_top_eV": {"+3": -3.6, "+2": -2.28, "+1": -0.88, "0": 0.56}, "formation_energy_with_fermi_level_in_mid_gap_eV": -1.41, "growth_for_these_energies": {"favours_the_defect": "most", "chemical_potentials_from_elements_at_0_K_eV": {"Sc": -1.88}, "in_equilibrium_with": ["solid Sc₃Se₄ (structure by analogy)"]}, "opposite_growth": {"chemical_potentials_from_elements_at_0_K_eV": {"Sc": -4.92}, "in_equilibrium_with": ["elemental Se"], "adds_to_formation_energy_eV": 3.04}}, "structure": {"origin_choice": 2, "cell": {"a": 7.724, "b": 10.88, "c": 23.077}, "sites": [["Sc", "16g", 0.125, 0.125, 0.042], ["Sc", "16g", 0.125, 0.125, 0.3762], ["Se", "16e", 0.3704, 0.125, 0.125], ["Se", "32h", 0.1198, 0.3722, 0.2066]], "relaxed_in": "r²SCAN", "starting_structure": "a calculated one from the Materials Project"}, "ground_state": {"method": "r²SCAN", "program": "our DFT code", "energy_above_hull_meV_per_atom": 0, "magnetic_order": "none"}, "notes_on_the_results": {"notes": ["Aligned by the mean electrostatic potential, HSE06's valence-band top lies 0.20 eV below r²SCAN's, and its conduction-band bottom 0.27 eV above r²SCAN's, whose gap is 0.99 eV with the supercell's settings. Unless it is said below, a deep level stays put while those edges move, so its depth changes by that edge's shift.", "The level (+3/+2) is shallow: no deeper state of its electron was found by a search that began in PBEsol, and a hydrogen-like model with a calculated band mass of 0.52 free-electron masses binds it by roughly 0.14 eV. The level (+2/+1) is shallow: no deeper state of its electron was found by a search that began in PBEsol, and a hydrogen-like model with a calculated band mass of 0.52 free-electron masses binds it by roughly 0.063 eV. The level (+1/0) is shallow: no supercell had that charge, and a hydrogen-like model with a calculated band mass of 0.52 free-electron masses binds it by roughly 0.016 eV.", "At a charge of +3, it has 6 Se at 2.70 Å.", "At a charge of +1 it or the atoms near it can rearrange, but the best such structure that was found misses being stable by 0.12 eV where it comes nearest: it has 6 Se at 2.71 Å.", "From its element at 0 K, whatever else that would form, it costs 1.88 eV less.", "Where Sc has a partly filled d or f shell, its levels are less sure, since r²SCAN misplaces such a shell. No run was made at a charge of 0, so a deeper state there isn't ruled out. No run was made at a negative charge, since the search stops where PBEsol shows no level of the defect's own for more electrons, so such a state isn't ruled out.", "With the Fermi level less than 1.20 eV above the valence-band top its energy is below zero, so it would form until it had pushed the Fermi level back.", "The remaining notes are on the crystal's structure and ground state.", "At its size, the gap in r²SCAN is typically 20 to 40% too narrow, by our tests, and can be under half the real one."]}, "run_times": {"this_property": ["Our DFT code, r²SCAN single point (20 atoms, 25 k-points): 17 s on 4 vCPUs (Intel Xeon Platinum 8488C).", "Our DFT code, HSE06 single point (20 atoms, 32 k-points): 48 min on 32 vCPUs (AMD EPYC).", "Our DFT code, r²SCAN single point with band energies (20 atoms, 63 k-points, bands at 4 k-points): 27 s on 4 vCPUs (AMD EPYC).", "Our DFT code, r²SCAN DFPT Γ-point phonons, permittivity and Born charges with their ground state (20 atoms, 48 k-points, further k-points of its own for the field's response): 8 s on one H100 GPU.", "pydefect, finite-size charge corrections, 14 runs: 2 to 4 s each on 4 vCPUs, summing to 39 s.", "Its runs, timed or not, include those on the perfect crystal, and any on an element, but not those behind its hull of competing phases."]}}